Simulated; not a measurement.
{"formula": "SnS2O6F2", "space_group": "P2_1/c", "property": "electric field gradients and quadrupole couplings", "method": {"name": "r²SCAN+rVV10", "program": "dft", "known_error": "In our tests on 74 crystals, 83 quadrupole couplings of various elements lay typically 10% from the measured ones, and within 25% four times in five, though small ones can be far off."}, "notes": ["The gradients are for atoms at rest. Vzz is the tensor's principal value of largest size. A coupling is the size of eQVzz/h, for the isotope's tabulated quadrupole moment Q (Stone, IAEA, INDC(NDS)-0833, 2021). A site's number counts its element's sites in the structure's order.", "Spin–orbit coupling is left out, which can move the gradients at and beside Sn. In our tests it moved some heavy elements' by next to nothing, and Bi's in Bi₂Se₃ by over half.", "The remaining notes are on the crystal's structure and ground state.", "The gap in r²SCAN+rVV10 is typically 20 to 30% too narrow, by our tests."], "values": {"sites": {"Sn": {"Vzz_1e21_V_per_m2": -10.7, "asymmetry": 0.34}, "S1": {"Vzz_1e21_V_per_m2": 8.93, "asymmetry": 0.11, "isotope": "33S", "quadrupole_coupling_size_MHz": 15.0, "highest_NQR_line_MHz": 7.51}, "S2": {"Vzz_1e21_V_per_m2": 8.26, "asymmetry": 0.25, "isotope": "33S", "quadrupole_coupling_size_MHz": 13.9, "highest_NQR_line_MHz": 7.0}, "O1": {"Vzz_1e21_V_per_m2": 12.9, "asymmetry": 0.32, "Vzz_axis": "towards a neighbouring S", "isotope": "17O", "quadrupole_coupling_size_MHz": 7.97, "highest_NQR_line_MHz": 2.34}, "O2": {"Vzz_1e21_V_per_m2": 13.7, "asymmetry": 0.1, "Vzz_axis": "towards a neighbouring S", "isotope": "17O", "quadrupole_coupling_size_MHz": 8.47, "highest_NQR_line_MHz": 2.54}, "O3": {"Vzz_1e21_V_per_m2": 13.6, "asymmetry": 0.15, "Vzz_axis": "towards a neighbouring S", "isotope": "17O", "quadrupole_coupling_size_MHz": 8.4, "highest_NQR_line_MHz": 2.51}, "O4": {"Vzz_1e21_V_per_m2": 14.2, "asymmetry": 0.08, "Vzz_axis": "towards a neighbouring S", "isotope": "17O", "quadrupole_coupling_size_MHz": 8.78, "highest_NQR_line_MHz": 2.63}, "O5": {"Vzz_1e21_V_per_m2": 13.0, "asymmetry": 0.15, "Vzz_axis": "towards a neighbouring S", "isotope": "17O", "quadrupole_coupling_size_MHz": 8.02, "highest_NQR_line_MHz": 2.39}, "O6": {"Vzz_1e21_V_per_m2": 13.9, "asymmetry": 0.17, "Vzz_axis": "towards a neighbouring S", "isotope": "17O", "quadrupole_coupling_size_MHz": 8.58, "highest_NQR_line_MHz": 2.56}, "F1": {"Vzz_1e21_V_per_m2": 24.7, "asymmetry": 0.03}, "F2": {"Vzz_1e21_V_per_m2": 24.0, "asymmetry": 0.03}}}, "structure": {"cell": {"a": 5.161, "b": 9.409, "c": 13.729, "beta": 111.14}, "sites": [["Sn", "4e", 0.011, 0.1982, 0.1669], ["S", "4e", 0.1571, 0.1855, 0.9302], ["S", "4e", 0.4556, 0.0066, 0.6885], ["O", "4e", -0.026, 0.0654, 0.9005], ["O", "4e", 0.1113, 0.2052, 0.3512], ["O", "4e", 0.2022, 0.2435, 0.033], ["O", "4e", 0.2454, 0.0886, 0.7116], ["O", "4e", 0.3236, 0.584, 0.8259], ["O", "4e", 0.461, 0.1168, 0.2421], ["F", "4e", 0.2925, 0.5617, 0.0795], ["F", "4e", 0.4531, 0.1251, 0.9425]], "relaxed_in": "r²SCAN+rVV10", "starting_structure": "a measured one from the Crystallography Open Database"}, "ground_state": {"method": "r²SCAN+rVV10", "program": "dft", "energy_above_hull_meV_per_atom": 47, "magnetic_order": "none"}, "notes_on_the_results": {"notes": ["By Löwdin's projections, O2's p orbital along the axis of Vzz holds 1.44 electrons, and the two across it 1.77 each on average; O4's p orbital along the axis of Vzz holds 1.43 electrons, and the two across it 1.77 each on average; O6's p orbital along the axis of Vzz holds 1.43 electrons, and the two across it 1.77 each on average. These counts move charge from anions to cations, so they compare only between sites with like neighbours, and to about 0.03 electron. In our tests such counts followed large changes of a gradient, but not always those of about 10%.", "The remaining notes are on the crystal's structure and ground state.", "Its volume ends 5% smaller than in the measured structure from which it began. The calculation leaves out thermal and zero-point expansion."]}, "run_times": {"this_property": ["r²SCAN+rVV10 single point with electric field gradients (44 atoms, 60 k-points): 23 s on 16 vCPUs (AMD EPYC).", "r²SCAN+rVV10 single point (44 atoms, 60 k-points): 28 s on 16 vCPUs (AMD EPYC).", "Together these used 14 vCPU-minutes."]}}